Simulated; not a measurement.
{"material": "amorphous Si₅₆Mg₃₉Ti₅ oxide", "nominal_atomic_percent": {"Mg": 14.94, "O": 61.69, "Si": 21.46, "Ti": 1.92}, "how_its_cells_were_made": "The learned potential PET-MAD-S 1.6 cooled 6 melts of about 100 atoms (starting temperature 3300 to 4000 K) at 73 to 88 K/ps, with its pressure corrected to DFT's, to 45% of their starting temperature, and then to 300 K in a few ps. VASP, in r²SCAN+rVV10 without spin, then relaxed each glass's atoms and volume at 0 K. Springs kept the hot anions from pairing. So fast a quench leaves more disorder than a real glass has, and the composition may really crystallise or unmix.", "cell": "Number 1 of 6. One cell's values scatter about the glass's.", "atoms_in_the_cell": {"Mg": 15, "O": 61, "Si": 21, "Ti": 2}, "structure": {"method": "A learned potential's quench, last relaxed in r²SCAN+rVV10 by our DFT code.", "cubic_cell_side_angstrom": 10.664, "positions_angstrom": {"Mg": [[2.92, 0.49, 5.09], [3.95, 5.03, 6.7], [6.36, 1.22, 9.83], [0.66, 3.3, 9.24], [0.93, 3.19, 3.08], [5.95, 8.75, 2.57], [9.03, 4.4, 1.0], [2.51, 8.75, 2.59], [1.79, 1.47, 0.38], [7.52, 9.04, 5.95], [0.6, 5.18, 6.2], [7.2, 2.42, 2.75], [7.87, 5.02, 6.11], [5.5, 2.52, 6.51], [9.61, 5.89, 9.04]], "O": [[5.44, 1.42, 8.15], [1.82, 3.39, 0.21], [4.29, 3.6, 5.33], [0.29, 3.58, 7.39], [2.41, 5.84, 1.12], [0.87, 3.62, 4.97], [6.14, 8.39, 4.48], [4.65, 0.59, 5.93], [3.09, 7.05, 3.32], [5.82, 5.56, 10.17], [2.35, 9.96, 0.1], [3.7, 1.16, 1.07], [6.61, 7.92, 9.85], [4.19, 9.26, 1.79], [0.89, 8.35, 1.35], [8.45, 4.7, 7.96], [2.77, 4.35, 3.24], [2.72, 1.89, 3.84], [9.03, 1.99, 3.0], [1.32, 1.39, 9.12], [6.44, 5.77, 4.14], [1.75, 1.53, 6.47], [4.59, 3.34, 10.64], [6.92, 6.79, 6.41], [3.18, 10.53, 7.92], [2.26, 5.57, 7.49], [6.68, 6.92, 1.66], [9.5, 5.77, 5.34], [0.57, 10.18, 7.31], [9.85, 1.74, 5.76], [0.02, 9.04, 9.54], [8.99, 8.63, 0.94], [5.03, 4.15, 8.0], [4.8, 5.39, 2.15], [9.25, 0.58, 0.79], [6.33, 1.77, 1.08], [0.16, 7.06, 7.83], [9.45, 3.32, 10.0], [2.56, 9.33, 4.48], [0.14, 4.58, 1.82], [5.04, 10.3, 10.07], [9.57, 8.42, 5.78], [1.04, 6.9, 5.08], [2.47, 8.07, 7.03], [7.1, 10.06, 1.91], [7.67, 0.28, 5.96], [4.35, 6.67, 5.61], [7.35, 4.34, 2.12], [8.26, 8.79, 7.97], [4.92, 2.84, 2.81], [2.17, 7.59, 9.58], [8.43, 1.95, 7.92], [0.74, 1.52, 1.99], [5.81, 9.49, 7.72], [8.42, 6.0, 10.57], [10.17, 10.05, 2.88], [6.91, 3.22, 9.56], [7.35, 2.97, 5.76], [7.58, 10.29, 9.87], [0.55, 5.37, 9.92], [9.85, 7.49, 3.26]], "Si": [[1.83, 7.0, 8.09], [3.97, 10.25, 0.53], [8.3, 1.69, 6.28], [3.26, 5.7, 2.47], [1.22, 4.82, 0.62], [9.94, 0.92, 2.24], [6.36, 5.53, 2.54], [8.38, 3.32, 8.8], [1.71, 0.56, 7.83], [0.49, 2.59, 6.13], [6.94, 6.59, 0.02], [3.69, 3.14, 3.92], [4.76, 0.13, 7.48], [4.86, 2.34, 1.23], [8.15, 10.05, 0.75], [5.92, 6.95, 5.19], [1.32, 8.71, 10.4], [10.08, 8.62, 2.13], [6.93, 9.14, 8.87], [10.08, 7.18, 4.85], [5.52, 4.11, 9.52]], "Ti": [[10.11, 8.84, 7.69], [2.71, 7.72, 5.25]]}}, "density": {"method": "The volume that VASP's r²SCAN+rVV10 gave after the learned potential's quench.", "known_error": "It was 4% from the measured density (root mean square) in 45 oxide glasses and dense films.", "g_per_cm3": 2.77}, "thermal_conductivity": {"method": "Calculated by the harmonic theory of Allen and Feldman, in r²SCAN+rVV10 without spin, by our plane-wave PAW DFT code. That relaxed the cell's atoms again at its volume, to 0.003 eV/Å, and found its force constants by perturbation theory, at 500 eV and Γ. They were interpolated to 4×4×4 wavevectors, with the long-ranged forces of the Born charges. A mode's diffusivity sums its couplings to the others by the heat flux, and we gave that sum's delta function a Gaussian's standard deviation of 1.4 meV, which is four spacings of the lower half of the modes. The modes have Bose–Einstein statistics, and the structure is frozen at every temperature. Anharmonicity, the long free paths of sound waves, any electrons' heat and a film's interfaces are left out.", "known_error": "It usually reads low, and it failed its check on films. For about 55 bulk oxide glasses at room temperature, it gave a median 0.8 of the measured value, and 0.65 to 1.1 for eight in ten. About a quarter of those were measured as diffusivities, which we multiplied by our own heat capacities. For 19 oxide and nitride films the median was 0.8 too, but that range was 0.5 to 1.6, and it predicted the changes between one laboratory's films no better than assuming none. In–Zn and In–Ga–Zn oxides read 0.45 to 0.75, and no oxide of Hf or Zr could be checked. Other temperatures are nearly unchecked, and the cold values can be much lower still, as Si₃N₄'s was at 100 K.", "at_300_k_w_per_m_k": 1.03, "along_x_y_and_z_at_300_k_w_per_m_k": [1.04, 1.02, 1.03], "by_temperature_w_per_m_k": {"100 K": 0.477, "150 K": 0.694, "200 K": 0.845, "250 K": 0.951, "300 K": 1.03, "400 K": 1.13, "500 K": 1.19, "600 K": 1.23}}, "dielectric_response": {"method": "Perturbation theory in r²SCAN+rVV10 by our DFT code, on a shifted 2×2×2 mesh, with the ions' part from the harmonic modes at Γ. One soft mode can dominate that part in a cell.", "known_error": "These weren't themselves checked against measurements. In 356 oxide cells both constants were a median 2% above those of a method in VASP, whose static constant erred by about 25% against measured oxides. That one was 1.6 to 1.8 times too high for five of nine films with much La or Zr, and only 0.4 to 0.6 of the four highest measured constants, those of Nb₂O₅, SrTa₂O₆, LaLuO₃ and a bismuth borate.", "electronic_dielectric_constant": 2.63, "static_dielectric_constant": 7.14, "mean_born_charges_e": {"Mg": 2.04, "O": -1.73, "Si": 3.18, "Ti": 4.01}}, "run_times": ["r²SCAN+rVV10 relaxation, perturbation theory with a field and Allen–Feldman sums in our DFT code (99 atoms): 300 s on 16 vCPUs (AMD EPYC)."]}